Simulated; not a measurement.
{"formula": "Mg2PdIn5", "space_group": "Cmcm", "property": "relaxed structure and formation energy", "method": {"name": "r²SCAN", "program": "dft", "known_error": "On alloys and other crystals with few anions or none in our tests, it missed measured formation enthalpies by 0.05 eV per atom and volumes by 1.5% on average. Its competing phases and elements may have used any of our builds. Put on one zero, their energies agreed within 0.13 meV per atom in nine of ten, but about one magnetic run in fifty ended in another state."}, "notes": ["A learned potential took the relaxation's first steps, and DFT finished it. No distortion of lower symmetry was looked for, except any that an order of spins or orbitals brings, so the crystal may be unstable against one.", "The hull is built from a list of measured and predicted phases of these elements, in the same method. Most of those were relaxed by a learned potential and then loosely by DFT, which in a few left the potential's cell as it was.", "In our tests the cohesive energies of 22 transition metals missed by 0.4 eV per atom on average, and a compound carries its elements' errors in proportion.", "The states at the Fermi level are averaged over about 0.1 eV.", "A label such as In1 counts that element's sites, in the structure's order.", "The formation energy is relative to hcp Mg, fcc Pd (ferromagnetic in r²SCAN, unlike the real metal; the moments lower that metal by about 10 meV per Pd atom) and tetragonal In.", "Our list of phases has no other structure of this formula, so none was compared."], "values": {"formation_energy_eV_per_atom": -0.232, "energy_above_hull_meV_per_atom": 32, "cohesive_energy_eV_per_atom": 2.67, "band_gap_eV": 0.0, "states_at_fermi_level_per_eV_per_atom": 0.33, "unenhanced_sommerfeld_coefficient_mJ_per_K2_per_mol_of_atoms": 0.78, "density_g_per_cm3": 6.76, "volume_Å3_per_atom": 22.37, "magnetic_order": "none", "dimensions_of_bonding": 3, "is_polar": false, "nearest_neighbours_Å": {"Mg–Pd": 2.75, "Pd–In": 2.79, "In–In": 3.08}, "neighbours": {"Mg": "2 Pd at 2.75 Å, 9 In at 3.00 to 3.55 Å and 1 Mg at 3.09 Å", "Pd": "4 Mg at 2.75 Å and 5 In (2 at 2.79, 1 at 2.83 and 2 at 2.92 Å)", "In1": "3 Pd (1 at 2.83 and 2 at 2.92 Å), 6 Mg (2 at 3.22 and 4 at 3.30 Å) and 4 In at 3.41 Å", "In2": "8 In at 3.08 to 3.39 Å and 3 Mg (2 at 3.22 and 1 at 3.55 Å)", "In3": "1 Pd at 2.79 Å, 3 Mg (1 at 3.00 and 2 at 3.08 Å) and 7 In at 3.08 to 3.41 Å"}, "lowest_mixture_of_other_formulas": [{"formula": "MgPdIn4", "space_group": "I4/mcm", "share_of_atoms": 0.75, "formation_energy_eV_per_atom": -0.306, "structure_is_from": "Alexandria"}, {"formula": "MgIn", "space_group": "P4/mmm", "share_of_atoms": 0.25, "formation_energy_eV_per_atom": -0.136, "structure_is_from": "the Materials Project"}], "energy_above_that_mixture_meV_per_atom": 32}, "structure": {"cell": {"a": 4.245, "b": 9.659, "c": 17.461}, "sites": [["Mg", "8f", 0, 0.2499, 0.1616], ["Pd", "4c", 0, 0.6642, 0.25], ["In", "4c", 0, 0.9571, 0.25], ["In", "8f", 0, 0.1503, 0.5343], ["In", "8f", 0, 0.457, 0.6048]], "relaxed_in": "r²SCAN", "before_relaxation": {"source": "a calculated one from the Alexandria database", "space_group": "Cmcm", "cell": {"a": 4.284, "b": 10.175, "c": 16.835}, "sites": [["Mg", "8f", 0, 0.2382, 0.1582], ["Pd", "4c", 0, 0.6549, 0.25], ["In", "4c", 0, 0.9422, 0.25], ["In", "8f", 0, 0.153, 0.533], ["In", "8f", 0, 0.4672, 0.6017]]}}, "notes_on_the_results": {"notes": ["No moments survive from a start with parallel spins."]}, "run_times": {"relaxation_and_ground_state": ["The learned potential PET-MAD, first guess at the structure, which DFT may not use (16 atoms): 16 s on 4 vCPUs (AMD EPYC).", "r²SCAN single point, 2 runs (16 atoms): 21 s (40 k-points, spin-polarised) and 22 s (120 k-points, light settings) on 4 vCPUs.", "r²SCAN single point, 2 runs (16 atoms): 7 s (120 k-points, spin-polarised, light settings) and 21 s (300 k-points) on 16 vCPUs.", "r²SCAN relaxation, 2 runs (16 atoms): 21 s (120 k-points, 7 steps) and 54 s (300 k-points, 6 steps) on 16 vCPUs (Intel Xeon).", "r²SCAN single point with band energies (16 atoms, 160 k-points, bands at 146 k-points): 44 s on 16 vCPUs (Intel Xeon).", "Together these used 43 vCPU-minutes."]}}